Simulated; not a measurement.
{"title": "O in place of N, by its depth in InN(0001)-2×2 with In adatoms", "sort": "surface segregation", "process": "epitaxy on InN from the vapour, or its doping, pretreatment or contamination", "equation": "O (deep) + N (shallow) → O (shallow) + N (deep)", "surface": "InN(0001)-2×2 with In adatoms: the face that ends in In, with one adatom over a second-layer atom (the T4 site) and one rest atom in each 2×2 unit. It is clean.", "series": [{"series": "surface segregation, as the crystal changes (dopant: O; its sublattice: anion sites; face: (0001)-2×2 with metal adatoms; cover: none)", "what_changes": "the crystal", "here": "InN"}, {"series": "surface segregation, as the dopant changes (its sublattice: anion sites; crystal: InN; face: (0001)-2×2 with metal adatoms; cover: none)", "what_changes": "the dopant", "here": "O"}, {"series": "surface segregation, as the face changes (dopant: O; its sublattice: anion sites; crystal: InN; cover: none)", "what_changes": "the face", "here": "(0001)-2×2 with metal adatoms"}], "method": {"slab": "The slab has 10 atomic layers, and was built at the bulk's r²SCAN+rVV10 lattice constants. Its lowest two layers are held, as is the underside's ending of H on three dangling bonds in four and BF₃ on the fourth. The top's reconstruction and cover were chosen, and weren't tested against others. The dopant was relaxed from the lattice's sites, and from those with four neighbours in the lattice also with one bond stretched. No other form, such as an interstitial, was searched for. For this record DFT relaxed all but the 45 held atoms of the slab's 144 (In₆₃B₃N₅₉H₉OF₉), in a periodic cell of 12.25 by 12.25 Å at 120° (1.30 nm²) that is 30 Å high.", "dft": "Plane-wave PAW DFT in our DFT code, with a cutoff of 570 eV (around which the plane waves fade out), a 2×2 mesh of k-points shifted from Γ by 0.5 and 0.5 of a step, Gaussian smearing of 0.02 eV and a dipole correction. Structures were converged on r²SCAN+rVV10's own forces, to 0.03 eV/Å unless a doubt says otherwise, by our optimiser, in which a learned potential only chooses the next point. Each energy is then a single point with a search for lower electronic states, magnetic ones included. The values in HSE06-D3(BJ), rev-vdW-DF2 and RPBE are such single points on r²SCAN+rVV10's structures, and not those methods' own minima or saddles. RPBE has no dispersion term, so can put a state that dispersion binds, as it does a large adsorbed molecule, far too high.", "search": "Each slab was relaxed by DFT from the built lattice, with no search for rebuilt forms, so a lower form may exist.", "warnings": "The optimiser's points go through the program's interface for dynamics, which can warn of a trajectory's energy whenever the search jumps to an unrelated structure. A real change of electronic state at a given structure shows against its single point, and is then listed as a doubt."}, "known_errors": ["This sort of step missed our check against measurements. Against 6 measured segregation enthalpies on Si(001) and Ge(001), r²SCAN+rVV10 was off by 0.29 eV on average (53% of their mean size), and too low in 4. On the same structures the error was 0.30 eV (53%) in HSE06-D3(BJ), 0.26 eV (47%) in rev-vdW-DF2, 0.28 eV (51%) in RPBE. Of 9 differences over 0.3 eV between those cases, r²SCAN+rVV10 had the right sign in 8, and was off by 0.39 eV (72%) on average. The references are all one laboratory's, from growth that may not have reached equilibrium, and no compound was checked.", "On our structures, mostly of non-metals, VASP's single points repeated 133 of r²SCAN+rVV10's barriers to 0.008 eV on average (1% of their mean size), and 159 reaction energies to 0.012 eV (1%). A finer k-mesh moved such values by under 0.01 eV on average (under 1%), and by 0.17 eV at most.", "Segregation energies can depend more on the k-mesh than that average, where the dopant gives a carrier. A dopant can also give its carrier to the surface's own states, and its energy then needn't have levelled off by the deep reference's layer.", "Energies are electronic ones, extrapolated to no smearing, with no zero-point, thermal or entropy terms and no spin–orbit coupling. They hold for this slab and coverage, and the slab's size wasn't varied for this case."], "doubts": ["This thin slab has an unscreened field from the crystal's polarisation, which a thick film lacks. It shifts a charged dopant's energy with depth, so these values aren't a thick film's."], "values": [{"quantity": "segregation energy to the second atomic layer", "definition": "The neutral slab's energy with the O atom there, less that with it in the sixth atomic layer, so it's negative where the shallower site is favoured. There is one O atom to 130 Å² of the face, so neither state is the dilute bulk's. Where a layer has several such sites, the lowest counts.", "eV": {"r²SCAN+rVV10": -0.83, "HSE06-D3(BJ)": -0.97, "rev-vdW-DF2": -0.7, "RPBE": -0.63}, "agreement": "The slab's 3 methods with dispersion agree on the sign, and span 0.27 eV, or 33% of r²SCAN+rVV10's value. RPBE, without dispersion, has the same sign as r²SCAN+rVV10."}, {"quantity": "segregation energy to the fourth atomic layer", "definition": "As for the value before, at this site.", "eV": {"r²SCAN+rVV10": -0.14, "HSE06-D3(BJ)": -0.19, "rev-vdW-DF2": -0.1, "RPBE": -0.07}, "agreement": "The slab's 3 methods with dispersion agree on the sign, and span 0.09 eV, or 64% of r²SCAN+rVV10's value. RPBE, without dispersion, has the same sign as r²SCAN+rVV10."}], "notes": ["In HSE06-D3(BJ) the total moment of 3 of the states doesn't fit the number of electrons, since levels are partly filled over the k-points. A state with a gap may lie lower in that method."], "states": {"about": "All of these are r²SCAN+rVV10's, unless a key names another method. An atom's number is its place in the cell, and a bonded neighbour is any atom within about 1.3 times the sum of the covalent radii, which at a saddle can be a mere contact. A slab's gap and edges are those of the whole thin slab at its k-points, surface states and underside included, so they aren't the material's own. Those points omit Γ, so they can overstate even the slab's gap, and serve only to compare states. The dipole is the whole cell's, and is positive where its positive end is on top.", "each": [{"state": "O in the second atomic layer", "formula": "In₆₃B₃N₅₉H₉OF₉", "forms_relaxed_by_dft": 4, "bonded_neighbours_Å": {"O16": "In28 2.11, In6 2.35, In4 2.35, In1 2.35"}, "bader_charges_e": {"O16": -1.31}, "gap_eV": {"r²SCAN+rVV10": 0.0, "HSE06-D3(BJ)": 0.0}, "dipole_e_Å": 1.72, "positions_Å": "In1 4.04 -0.07 20.33; In4 7.23 1.77 20.33; In6 4.04 3.61 20.32; O16 5.11 1.77 19.33; In28 5.11 1.77 17.21"}, {"state": "O in the fourth atomic layer", "formula": "In₆₃B₃N₅₉H₉OF₉", "forms_relaxed_by_dft": 4, "bonded_neighbours_Å": {"O42": "In54 2.20, In29 2.22, In32 2.22, In28 2.25"}, "bader_charges_e": {"O42": -1.31}, "gap_eV": {"r²SCAN+rVV10": 0.0, "HSE06-D3(BJ)": 0.0}, "dipole_e_Å": 1.52, "positions_Å": "In28 5.14 1.71 17.30; In29 2.00 3.57 17.29; In32 5.10 5.36 17.29; O42 4.08 3.54 16.54; In54 4.09 3.54 14.34"}, {"state": "O in the sixth atomic layer", "formula": "In₆₃B₃N₅₉H₉OF₉", "forms_relaxed_by_dft": 4, "bonded_neighbours_Å": {"O64": "In76 2.20, In54 2.23, In52 2.23, In49 2.23"}, "bader_charges_e": {"O64": -1.31}, "gap_eV": {"r²SCAN+rVV10": 0.0, "HSE06-D3(BJ)": 0.0}, "dipole_e_Å": 1.38, "positions_Å": "In49 4.05 -0.05 14.43; In52 7.21 1.77 14.43; In54 4.05 3.59 14.44; O64 5.11 1.77 13.70; In76 5.11 1.77 11.49"}]}, "run_times": ["r²SCAN+rVV10 relaxation in our DFT code, with the learned potential PET-MAD choosing the steps, 12 runs (144 atoms): 576 to 4,831 s each on 32 vCPUs (AMD EPYC, Intel Xeon).", "r²SCAN+rVV10 single point in our DFT code, with a search for lower electronic states, 12 runs (144 atoms): 229 to 1,262 s each on 32 vCPUs (AMD EPYC, Intel Xeon).", "rev-vdW-DF2 single point in our DFT code, with a search for lower electronic states, 3 runs (144 atoms): 158 to 417 s each on 32 vCPUs (Intel Xeon).", "RPBE single point in our DFT code, with a search for lower electronic states, 3 runs (144 atoms): 119 to 452 s each on 32 vCPUs (AMD EPYC, Intel Xeon).", "HSE06-D3(BJ) single point in our DFT code, with a search for lower electronic states, 3 runs (144 atoms): 38 to 40 s each on one H100."]}